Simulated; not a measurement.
{"series": "Reductive elimination of H–vinyl from MH3(vinyl), in the gas", "what_changes": "the central atom, M", "about": "These values are gathered from the members' own records, and the series may have further members that aren't given here. A pair of members is compared in the methods that have both. The methods disagree on it if two put it in opposite orders, each by more than any stated margin, and it's otherwise too close to tell if one is within that margin. Signs are counted likewise. A percentage is null where the mean size is within the margin. Agreement between methods doesn't show that they're right.", "quantities": [{"quantity": "the reaction's enthalpy at 298 K, in kJ/mol", "methods_and_checks": ["Single points, in Gaussian bases, on PBE0-D3(BJ) structures, with shared vibrational and spin–orbit terms. CCSD(T) is in a triple-zeta basis, with MP2's correction to quadruple zeta. A member may never have been made. The check that follows covers only the members that are marked as within it. On 16 measured enthalpies of reductive elimination (of H2, CH4, SiH4 or a halogen, mostly from groups 13 and 14), ωB97M-V is off by a mean of 11 kJ/mol (3.7%), and passes the marks that were set beforehand."], "members": [{"member": "SiH3(vinyl)", "ωB97M-V": 224.1, "PBE0-D3(BJ)": 240.3, "r²SCAN-D4": 247.2, "ωB97M(2)": 229.2, "CCSD(T)": 225.4}, {"member": "GeH3(vinyl)", "ωB97M-V": 129.8, "PBE0-D3(BJ)": 145.2, "r²SCAN-D4": 151.6, "ωB97M(2)": 141.8, "CCSD(T)": 137.2}, {"member": "SnH3(vinyl)", "ωB97M-V": 58.0, "PBE0-D3(BJ)": 63.1, "r²SCAN-D4": 65.2, "ωB97M(2)": 61.9, "CCSD(T)": 55.3}], "agreement": {"margin": 4.0, "all methods": {"on_each_member's_sign": {"agree": 3, "disagree": 0}, "on_each_pair's_order": {"agree": 3, "disagree": 0}}, "PBE0-D3(BJ) against ωB97M-V": {"on_each_member's_sign": {"agree": 3, "disagree": 0}, "on_each_pair's_order": {"agree": 3, "disagree": 0}, "mean_difference": 12.2, "mean_absolute_difference_as_percent_of_the_mean_size": 8.9, "mean_absolute_difference_in_changes_between_members_as_percent_of_their_mean_size": 6.7}, "r²SCAN-D4 against ωB97M-V": {"on_each_member's_sign": {"agree": 3, "disagree": 0}, "on_each_pair's_order": {"agree": 3, "disagree": 0}, "mean_difference": 17.4, "mean_absolute_difference_as_percent_of_the_mean_size": 12.6, "mean_absolute_difference_in_changes_between_members_as_percent_of_their_mean_size": 9.6}, "ωB97M(2) against ωB97M-V": {"on_each_member's_sign": {"agree": 3, "disagree": 0}, "on_each_pair's_order": {"agree": 3, "disagree": 0}, "mean_difference": 7.0, "mean_absolute_difference_as_percent_of_the_mean_size": 5.1, "mean_absolute_difference_in_changes_between_members_as_percent_of_their_mean_size": 4.9}, "CCSD(T) against ωB97M-V": {"on_each_member's_sign": {"agree": 3, "disagree": 0}, "on_each_pair's_order": {"agree": 3, "disagree": 0}, "mean_difference": 2.0, "mean_absolute_difference_as_percent_of_the_mean_size": 2.8, "mean_absolute_difference_in_changes_between_members_as_percent_of_their_mean_size": 6.1}}}, {"quantity": "the saddle point's enthalpy over the separate reactants at 298 K, in kJ/mol", "methods_and_checks": ["Single points, in Gaussian bases, on PBE0-D3(BJ) structures, with shared vibrational and spin–orbit terms. CCSD(T) is in a triple-zeta basis, with MP2's correction to quadruple zeta. A member may never have been made. The check that follows covers only the members that are marked as within it. A check on 9 measured activation energies (of β-hydride elimination from alkyls of B, Al and Ga, and of the decay of SiH4, Si2H6 and GeH4) missed its marks, as only 5 gave a saddle in PBE0. With ωB97M-V added for such saddles, 9 of the same cases give one, and ωB97M-V is off by a mean of 10 kJ/mol (6.3%), and most on Si2H6, whose saddle lies under its products. Its changes between like molecules are 83% off, and too few are clear for a verdict."], "members": [{"member": "SiH3(vinyl)", "ωB97M-V": 279.4, "PBE0-D3(BJ)": 261.1, "r²SCAN-D4": 253.1, "ωB97M(2)": 285.7, "CCSD(T)": 280.8}, {"member": "GeH3(vinyl)", "ωB97M-V": 239.0, "PBE0-D3(BJ)": 223.3, "r²SCAN-D4": 212.4, "ωB97M(2)": 244.3, "CCSD(T)": 235.7}, {"member": "SnH3(vinyl)", "ωB97M-V": 233.7, "PBE0-D3(BJ)": 209.5, "r²SCAN-D4": 197.3, "ωB97M(2)": 234.5, "CCSD(T)": 219.7}], "agreement": {"margin": 4.0, "all methods": {"on_each_member's_sign": {"agree": 3, "disagree": 0}, "on_each_pair's_order": {"agree": 3, "disagree": 0}}, "PBE0-D3(BJ) against ωB97M-V": {"on_each_member's_sign": {"agree": 3, "disagree": 0}, "on_each_pair's_order": {"agree": 3, "disagree": 0}, "mean_difference": -19.4, "mean_absolute_difference_as_percent_of_the_mean_size": 7.7, "mean_absolute_difference_in_changes_between_members_as_percent_of_their_mean_size": 18.6}, "r²SCAN-D4 against ωB97M-V": {"on_each_member's_sign": {"agree": 3, "disagree": 0}, "on_each_pair's_order": {"agree": 3, "disagree": 0}, "mean_difference": -29.8, "mean_absolute_difference_as_percent_of_the_mean_size": 11.9, "mean_absolute_difference_in_changes_between_members_as_percent_of_their_mean_size": 22.1}, "ωB97M(2) against ωB97M-V": {"on_each_member's_sign": {"agree": 3, "disagree": 0}, "on_each_pair's_order": {"agree": 3, "disagree": 0}, "mean_difference": 4.13, "mean_absolute_difference_as_percent_of_the_mean_size": 1.6, "mean_absolute_difference_in_changes_between_members_as_percent_of_their_mean_size": 12.0}, "CCSD(T) against ωB97M-V": {"on_each_member's_sign": {"agree": 3, "disagree": 0}, "on_each_pair's_order": {"agree": 3, "disagree": 0}, "mean_difference": -5.3, "mean_absolute_difference_as_percent_of_the_mean_size": 2.5, "mean_absolute_difference_in_changes_between_members_as_percent_of_their_mean_size": 33.7}}}]}